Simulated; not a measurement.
{"title": "A matched pair for the selective deposition of HfO₂: Hf(NMe₂)₄, with no inhibitor, on oxidised W and on HfO₂", "precursor": "Hf(NMe₂)₄ [tetrakis(dimethylamido)hafnium]", "series": ["Selective deposition: Hf(NMe₂)₄ [tetrakis(dimethylamido)hafnium], with no inhibitor, on two surfaces. The first is each member in turn, and the second is amorphous HfO₂ with 6.7 OH per nm²"], "method": "Plane-wave PAW DFT, on periodic slabs. Learned potentials quenched any glass and proposed the poses and paths, and r²SCAN+rVV10 refined the lowest, so it gives the structures, bond lengths and charges. The other functionals' energies are single points on those structures, with hybrids only where the slab has a gap. A lower pose or path may exist, and only a few sorts of first reaction were searched.", "known_errors": "Such calculations failed our test of whether they predict a measured selectivity. A kinetic rule, which we fixed beforehand, turned their energies into a call of growth on one surface, on the other, or with no selectivity. It was right for 22 of 50 published cases (44%), where always saying “no selectivity” is right for 25. Of the 25 selective cases it got 6 and had 3 backwards, and it called 9 of the other 25 selective. Where all the functionals agreed it was right for 19 of 38. On 24 further cases it got 11, as does that same guess. This tests the slabs, the energies and that rule together, and says nothing of any one energy's accuracy. The simpler comparisons of rates that are given here weren't tested themselves, and neither they nor the methods' agreement should be read as a forecast of whether or where a film grows. Each surface is one small, ideal patch, which is taken to stay as it is. A rate is that of the most reactive site that was found, however scarce, so a face with few such sites can seem as reactive as one with many. Steps, grain boundaries, dirt, later reactions, the precursor's decomposition in the gas and the growth of nuclei are left out, so a ratio of first steps' rates isn't a film's selectivity. This method's transition states missed our check against measurements: r²SCAN+rVV10 put 18 of 19, mostly of small molecules on silicon and metals, lower against the gas than experiments do, and was off by 0.38 eV on average (76% of their mean size, or 3.7 decades in a rate at 250 °C), and rev-vdW-DF2 by 0.30 eV (59%). A second check judged r²SCAN+rVV10's mean errors by pass marks that we fixed beforehand. Its measurements are mostly of small molecules, and its desorptions mostly of weakly bound ones, near 200 K. The 55 free-energy barriers to desorption from metals were 22% off, mostly too high, which passes, but is no better than guessing one value for all (rev-vdW-DF2 was 30% off, mostly too low, and misses). Without Au and Ag r²SCAN+rVV10's error is 32%, which would miss. The 31 on bare oxides and graphite were 18% off, which passes (rev-vdW-DF2 was 29% off, and misses). The 20 prefactors of desorption were 1.5 decades off, mostly too high, which only just passes, but is no better than guessing one value for all. The 16 free-energy barriers to a first reaction on metals were 26% off, mostly too low, which misses (rev-vdW-DF2 was 26% off, mostly too low, and misses). The 14 free-energy barriers to a layer's decomposition on metals were 51% off, mostly too high, which misses, and is no better than guessing one value for all (rev-vdW-DF2 was 50% off, and misses). The worst was four times too high, in a perfect layer that left its fragments no free site, and 3 more layers gave no value. The 10 chances that a precursor reacts at a collision were 4.2 decades off, too high in 8, which misses, and is no better than guessing one value for all (rev-vdW-DF2 was 4.0 decades off, too high in 8, and misses). About half of those references are our estimates from the dose that saturates a face, whereas the calculation is for its best site. The 12 chances that H₂ or CH₄ reacts at a collision with a metal were 1.6 decades off, too high in 12, which passes (rev-vdW-DF2 was 1.0 decades off, too high in 10, and passes). The 43 full layers' densities were 27% off, which misses. On metals the outcome was right for 42 of 43 molecules that react on heating, and 18 of 27 that leave whole, which misses. Another 5 of its slowest cases hadn't ended. No rate was checked for a precursor of Mo, Ru or Hf, on a native oxide, or for any precursor on a layer.", "definitions": "Energies are electronic ones, in eV, with no zero-point term. A binding energy, a top and a reaction energy count from the surface and the molecule apart, and are negative where they lie lower. A reaction's top is its highest saddle, or what stands in for one, and its products may lie higher still. Its barrier is that top above the whole molecule's bound state, as it's given. No barrier was searched between that state and the gas or a path's start, so the desorption barrier is taken as the binding's size. A reaction's values are those of the site where its path was followed, and its product may lie lower at another. A table of the fastest reaction's rates takes each method's own fastest at each temperature. A star marks what is bound to the surface, and ·H a molecule or ligand that has taken up a hydrogen.", "rates": {"about": "Rates are by transition-state theory, from each named method's energies on r²SCAN+rVV10's structures, with a value for each temperature. The spread is the range of the methods' logarithms. rev-vdW-DF2 and optB88-vdW are close kin, so their agreement shows little. Gases are ideal, with their translation, rigid rotation, symmetry number and spin. Calculated vibrations are r²SCAN+rVV10's harmonic ones, of the whole molecule and of the surface's light atoms that it engages. A small imaginary one counts as real, and any under 50 cm⁻¹ is raised to that. Estimated vibrations come from a rule of ours, which turns a gas's rigid motions into soft vibrations and is fitted to calculated ones, so their prefactors are only typical ones. On 919 calculated states, most of them outside that fit, it misses the free energy's thermal part by 12% on average (about 13-fold in a rate at 280 °C), and by far more with bulky ligands, so it's shifted to match a like calculated state where there is one. Every site is taken to cover 0.2 nm², to match the calculated one, to ignore its neighbours and to trap each molecule that strikes it while it's empty. Desorption follows from that by detailed balance. “At once” marks a constant over kT/h, about 10¹³ s⁻¹, where this theory fails and no spread is given. A reaction's rate is how fast an unreacted site is converted for good, if that were its only reaction. A product can fall back until its by-product leaves, or until a further step uses it up, which is assumed to take a second. Only the time that a site spends unreacted is counted, so a rate can exceed that step's. A reaction with no barrier, whose product lies below the bound molecule, is taken straight from the gas, with no wait as that molecule, so its rate is an upper limit. The rate includes the wait for a molecule, so it can't exceed the collisions, and methods that all reach that limit may still differ on the barrier. Tunnelling, other conformers and a weakly bound molecule's free gliding are left out, so the spread isn't the whole error. These are single steps on an ideal face, and not rates of growth.", "celsius": [150, 250, 350], "pressures_Pa": {"precursor": 10}}, "surfaces": {"oxidised W": {"is": "amorphous WO₃ with 4.1 OH per nm² (a model of tungsten's native oxide)", "note": "This is one patch of 1.5 nm² of one glass, whose sites differ from each other and from other patches'. All of its W is W(VI), where a real native oxide has lower oxides and the metal beneath it, which can take or give electrons.", "slab's_band_edges_from_the_vacuum_eV": {"r²SCAN+rVV10": {"highest_filled": -8.19, "lowest_empty": -5.36}, "HSE06-D3(BJ)": {"highest_filled": -8.97, "lowest_empty": -5.14}}}, "HfO₂": {"is": "amorphous HfO₂ with 6.7 OH per nm²", "note": "This is one patch of 1.2 nm² of one glass, whose sites differ from each other and from other patches'.", "slab's_band_edges_from_the_vacuum_eV": {"r²SCAN+rVV10": {"highest_filled": -5.69, "lowest_empty": -1.4}, "HSE06-D3(BJ)": {"highest_filled": -6.39, "lowest_empty": -1.07}}}}, "precursor_on_the_clean_surfaces": {"oxidised W": {"cell": "1.46 nm², 105 atoms before the gas, 1×1 k-points and 540 eV", "doubts": ["Some of these results are doubtful; see the notes after them."], "whole_molecule": {"held_by": "1 bond between its Hf and the face's O and 1 bond between its N and the face's W", "shortest_distances_Å": {"its Hf to the face's O": 2.21, "its N to the face's W": 2.15}, "its_most_stretched_bond": "Hf–N, by 12%", "bader_charge_of_the_bound_molecule_e": 0.33, "binding_energy_eV": {"r²SCAN+rVV10": -1.95, "rev-vdW-DF2": -1.63, "optB88-vdW": -2.04, "HSE06-D3(BJ)": -1.67, "spread": "0.41 eV (21%)"}, "vibrations": "calculated", "desorption": {"log10_rate_constant_per_second": {"r²SCAN+rVV10": [0.3, 4.4, 7.1], "rev-vdW-DF2": [4.1, 7.5, 9.7], "optB88-vdW": [-0.8, 3.5, 6.4], "HSE06-D3(BJ)": [3.7, 7.1, 9.5], "spread": [4.9, 4.0, 3.3]}}}, "fastest_reaction_by_r²SCAN+rVV10_at_250_C": {"equation": "Hf(NMe₂)₄ → HfC₈H₂₄N₄(H₂)*, with what it took from the face in brackets", "doubts": ["Some of these results are doubtful; see the notes after them."], "sort": "a reaction in which the face's O–H bond parts", "bader_charge_of_the_gas's_atoms_at_its_end_e": 0.83, "reaction_energy_eV": {"r²SCAN+rVV10": -3.5, "rev-vdW-DF2": -3.1, "optB88-vdW": -3.56, "HSE06-D3(BJ)": -3.72, "ωB97M-V": -3.63, "spread": "0.62 eV (18%)"}, "vibrations": "calculated", "notes_on_the_results": {"doubts": ["No barrier was found on the path to its product, so its rate is an upper limit."]}}, "log10_rate_of_the_fastest_reaction_per_site_per_second": {"r²SCAN+rVV10": [4.1, 4.1, 4.0], "rev-vdW-DF2": [4.1, 4.1, 3.7], "optB88-vdW": [4.1, 4.1, 4.0], "HSE06-D3(BJ)": [4.1, 4.1, 4.0], "spread": [0.0, 0.0, 0.3]}, "other_reactions": [{"equation": "Hf(NMe₂)₄ → Hf(NMe₂)₃* + NMe₂*", "doubts": ["Some of these results are doubtful; see the notes after them."], "r²SCAN+rVV10": {"reaction_energy_eV": -2.1}, "notes_on_the_results": {"doubts": ["At 250 °C its product mostly falls back.", "Another proposed path, which might be lower, came to nothing in DFT."]}}, {"equation": "O–H* + Hf(NMe₂)₄ → O–Hf(NMe₂)₃* + HNMe₂, with further changes of bonds", "doubts": ["Some of these results are doubtful; see the notes after them."], "notes_on_the_results": {"doubts": ["Its top is a constrained structure, and no saddle.", "A neighbouring proton served, and at the path's end its group hasn't got the reacting group's own in return.", "Bonds other than its own changed too, and the energies include that."]}}], "notes_on_the_results": {"doubts": ["D3's coefficients for W switch near these structures, by a step of about 0.13 eV for each such atom, so HSE06-D3(BJ)'s values are less sure."]}}, "HfO₂": {"cell": "1.19 nm², 105 atoms before the gas, 1×1 k-points and 540 eV", "doubts": ["Some of these results are doubtful; see the notes after them."], "whole_molecule": {"held_by": "1 bond between its Hf and the face's O, 1 bond between its N and the face's Hf and 1 hydrogen bond between its N and the face's H", "shortest_distances_Å": {"its Hf to the face's O": 2.13, "its N to the face's Hf": 2.33, "its N to the face's H": 1.88}, "its_most_stretched_bond": "Hf–N, by 11%", "bader_charge_of_the_bound_molecule_e": 0.07, "binding_energy_eV": {"r²SCAN+rVV10": -2.19, "rev-vdW-DF2": -1.83, "optB88-vdW": -2.14, "HSE06-D3(BJ)": -2.18, "ωB97M-V": -2.24, "spread": "0.41 eV (19%)"}, "vibrations": "calculated", "desorption": {"log10_rate_constant_per_second": {"r²SCAN+rVV10": [-2.5, 2.2, 5.5], "rev-vdW-DF2": [1.7, 5.7, 8.3], "optB88-vdW": [-1.9, 2.7, 5.9], "HSE06-D3(BJ)": [-2.4, 2.3, 5.5], "ωB97M-V": [-3.2, 1.7, 5.0], "spread": [4.9, 4.0, 3.3]}}}, "fastest_reaction_by_r²SCAN+rVV10_at_250_C": {"equation": "O–H* + Hf(NMe₂)₄ → O–Hf(NMe₂)₃* + HNMe₂", "doubts": ["Some of these results are doubtful; see the notes after them."], "sort": "exchange of its NMe₂ with the face's O–H", "lengths_at_its_top_Å": {"O–H, parting": 1.1, "H–N, forming": 1.5, "Hf–O, forming": 2.56}, "barrier_eV": {"r²SCAN+rVV10": 0.13, "rev-vdW-DF2": 0.16, "optB88-vdW": 0.12, "HSE06-D3(BJ)": 0.13, "ωB97M-V": 0.11, "spread": "0.05 eV (38%)"}, "desorption_barrier_of_the_by_product_eV": {"r²SCAN+rVV10": 1.08, "rev-vdW-DF2": 0.94, "optB88-vdW": 1.08, "HSE06-D3(BJ)": 0.92, "ωB97M-V": 1.17, "spread": "0.25 eV (23%)"}, "vibrations": "calculated and estimated", "notes_on_the_results": {"doubts": ["Another proposed path, which might be lower, came to nothing in DFT."]}}, "log10_rate_of_the_fastest_reaction_per_site_per_second": {"r²SCAN+rVV10": [4.1, 4.1, 4.0], "rev-vdW-DF2": [4.1, 4.1, 3.9], "optB88-vdW": [4.1, 4.1, 4.0], "HSE06-D3(BJ)": [4.1, 4.1, 4.0], "ωB97M-V": [4.1, 4.1, 4.0], "spread": [0.0, 0.0, 0.1]}, "other_reactions": [{"equation": "Hf(NMe₂)₄ → HfC₈H₂₄N₄(H)*, with what it took from the face in brackets", "no_result": "DFT followed it, but its top, its product or its rate was unsound, so its values are left out. As calculated it wasn't clearly faster than those that are given, though it might be."}, {"equation": "Hf(NMe₂)₄ → Hf(NMe₂)₃* + NMe₂*", "no_result": "DFT followed it, but its top, its product or its rate was unsound, so its values are left out. As calculated it wasn't clearly faster than those that are given, though it might be."}], "notes_on_the_results": {"doubts": ["The face has rearranged under the bound molecule, in that 1 of its Hf–O bonds parted. The binding includes that, and no barrier to it was searched for."]}}}, "comparison": {"about": "These are calculated steps on ideal slabs, and no forecast of whether or where a film grows, even where the methods agree. A rule that we built on such steps called 22 of 50 published cases of selective deposition rightly (44%), where always saying “no selectivity” gets 25. What follows comes from the same states as the rates above. The precursor's uptake is how often an empty site gains it for at least a second. Where the bound molecule stays that long, every collision is assumed to count, less any that a calculated saddle before that state turns back. Otherwise it's the collisions times the chance of its likeliest reaction that leaves its central atom there. It has a range where a product can fall back or carry that atom off, or where the whole molecule, if it ignored its neighbours, would fill most sites but leaves within a second, as the further step that uses that state up takes a second or no time. Where r²SCAN+rVV10 has a by-product leave within that second, its calculated exit is the further step, and gives no range.", "log10_of_the_precursor's_uptake_on_oxidised W_over_that_on_HfO₂": {"r²SCAN+rVV10": [0.0, 0.0, 0.0], "rev-vdW-DF2": [0.0, 0.0, -0.2], "optB88-vdW": [0.0, 0.0, 0.0], "HSE06-D3(BJ)": [0.0, 0.0, 0.0], "spread": [0.0, 0.0, 0.2]}, "at_250_C": "By r²SCAN+rVV10, on oxidised W the precursor is taken up by reacting (Hf(NMe₂)₄ → HfC₈H₂₄N₄(H₂)*, with what it took from the face in brackets), at about 10^4 s⁻¹. On oxidised W DFT didn't search for a barrier on the way to that path's start, so the rate may be too high. On HfO₂ the precursor is taken up by reacting (O–H* + Hf(NMe₂)₄ → O–Hf(NMe₂)₃* + HNMe₂), at about 10^4 s⁻¹. Its calculated uptake is within tenfold on the two by all 4 methods. It's over 1 s⁻¹ on both by all 4 methods."}, "run_times": {"about": "Measured hours of all the calculations that this pair draws on, most of which other records share. A card is a GPU.", "programs": ["dft", "dft", "PET-MAD-S 1.6.0", "simple-dftd3 1.7"], "r²SCAN+rVV10": {"core_hours": 303.99}, "rev-vdW-DF2": {"core_hours": 7.32}, "optB88-vdW": {"core_hours": 7.47}, "HSE06-D3(BJ)": {"core_hours": 3.08, "card_hours": 0.12}, "ωB97M-V": {"core_hours": 8.68, "card_hours": 0.17}, "searches, and other runs": {"core_hours": 118.69, "card_hours": 0.18}}}